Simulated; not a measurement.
{"formula": "Ba8PdAu2N", "space_group": "Cmmm", "property": "plasma frequency and Fermi velocity", "method": {"name": "r²SCAN", "program": "The DFT code and BoltzTraP2 26.3.1", "known_error": "In our tests on 28 metals, its plasma frequencies missed the measured ones by 13% in the median and were mostly too high, most of all in the magnets Fe and FeSn, at 1.7 and 2.6 times the measured."}, "notes": ["BoltzTraP2 interpolated the bands from 2255 irreducible k-points. The sums over the Fermi surface are at 300 K, without spin–orbit coupling. The plasma frequency is Drude's, unscreened. All electrons are taken to have one mean free path λ, which isn't calculated. Correlations that make electrons heavier are left out."], "values": {"plasma_frequency_eV": 1.53, "rms_fermi_velocity_1e5_m_per_s": 2.21, "resistivity_times_mean_free_path_1e-16_ohm_m2": 50.5, "lowest_plasma_frequency_eV": 1.46, "highest_plasma_frequency_eV": 1.62, "resistivity_times_mean_free_path_along_best_axis_1e-16_ohm_m2": 47.0, "resistivity_times_mean_free_path_along_worst_axis_1e-16_ohm_m2": 52.5}, "structure": {"cell": {"a": 10.587, "b": 10.724, "c": 9.091}, "sites": [["Ba", "4i", 0, 0.299, 0], ["Ba", "4j", 0, 0.2601, 0.5], ["Ba", "8o", 0.1854, 0, 0.2742], ["Pd", "2a", 0, 0, 0], ["Au", "4l", 0, 0.5, 0.2697], ["N", "2d", 0, 0, 0.5]], "relaxed_in": "r²SCAN", "starting_structure": "a calculated one from the Alexandria database"}, "ground_state": {"method": "r²SCAN", "program": "dft", "energy_above_hull_meV_per_atom": 45, "magnetic_order": "none"}, "notes_on_the_results": {"notes": ["The plasma frequency is 1.62 eV along b, 1.49 along a and 1.46 along c, with a root mean square of 1.53. On their own k-mesh, these sums have 0.79 states per eV and atom at the Fermi level.", "The resistivity times λ is 47.0 × 10⁻¹⁶ Ω m² along b, 52.5 along a and 52.5 along c, with a harmonic mean of 50.5.", "The remaining notes are on the crystal's structure and ground state.", "The crystal's relaxation began in space group P2/m with 12 atoms in the primitive cell, and ended within 0.03 Å of the higher symmetry of space group Cmmm."]}, "run_times": {"this_property": ["r²SCAN single point with band energies, 10 runs (12 atoms, 96 k-points): from 17 s (bands at 50 k-points) to 1.9 min (bands at 1,127 k-points) on 16 vCPUs (AMD EPYC), summing to 9.2 min.", "BoltzTraP2, band interpolation and Boltzmann transport, 5 runs (12 atoms, 7 bands): from 3 s (50 irreducible k-points) to 27 s (2,255 irreducible k-points) on 4 vCPUs (AMD EPYC), summing to 41 s.", "Together these used 2.5 vCPU-hours."]}}